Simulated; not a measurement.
{"formula": "Tm2CoIn8", "space_group": "P4/mmm", "property": "phonon-limited electrical resistivity", "method": {"name": "An attempt at harmonic phonons and their coupling to each spin's electrons by linear response in PBEsol, without spin–orbit coupling", "program": "our DFT code", "known_error": "It leaves out magnons and disorder of the spins, and in our tests it gave 0.24 to 0.79 times the measured resistivities of seven magnets that are ordered at 300 K, and Fe's current a polarisation of 21%, against 77% measured in a film (arXiv:2412.20531), but no crystal in those tests has 4f moments."}, "notes": ["It's in PBEsol since we don't run r²SCAN's linear response on magnets.", "The remaining notes are on the crystal's structure and ground state.", "Tm is calculated as trivalent, with its 4f electrons held in the core, so their moment and levels are left out. Its PAW file is pslibrary's, regenerated with an added f projector that was set by agreement with VASP."], "caution": "The crystal's structure or ground state is in some doubt; see the notes after the results.", "structure": {"cell": {"a": 4.536, "c": 12}, "sites": [["Tm", "2g", 0, 0, 0.3072], ["Co", "1a", 0, 0, 0], ["In", "2e", 0, 0.5, 0.5], ["In", "2h", 0.5, 0.5, 0.3067], ["In", "4i", 0, 0.5, 0.1197]], "relaxed_in": "r²SCAN", "starting_structure": "a calculated one from the Materials Project"}, "values": {"resistivity_300K_microohm_cm": null}, "ground_state": {"method": "r²SCAN", "program": "our DFT code", "energy_above_hull_meV_per_atom": 0, "magnetic_order_without_4f_moments": "antiferromagnetic", "kind_of_order_is_decided_in_this_method": false}, "notes_on_the_results": {"notes": ["No value is given. PBEsol loses its moments, so the response would be of another state than the ground state's. Either state may be the real one.", "The remaining notes are on the crystal's structure and ground state.", "The magnetic order is undecided, since the lowest states are too close to rank with confidence. Only some starts reach its moments, and DFT often gives such a metal moments that the real one lacks, so this one's may not be real. In the real crystal, ordered 4f spins can induce such weak moments, and set their order."]}, "run_times": {"this_property": ["Our DFT code, PBEsol single point (22 atoms, 18 k-points, spin-polarised): 41 s on 4 vCPUs (Intel Xeon 6975P-C).", "Our DFT code, PBEsol single point, 2 runs (22 atoms, 216 k-points): 18 s and 44 s (spin-polarised) on 16 vCPUs (AMD EPYC).", "Our DFT code, PBEsol relaxation (22 atoms, 72 k-points, 7 steps): 42 s on 16 vCPUs (AMD EPYC).", "Together these used 30 vCPU-minutes."]}}